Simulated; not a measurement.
{"formula": "Ba2NiPdZn6", "space_group": "Fm-3m", "property": "orbital make-up of the electronic states", "method": {"name": "r²SCAN, with Löwdin's projections of the states", "program": "our DFT code", "known_error": "In our tests on 61 crystals, our DFT code and VASP agreed within 0.05 eV on a centre and 1 point on a share nine times in ten, but another choice of orbitals often changes a share by 10 to 60% of itself, and typically moves a centre by 0.1 eV, or by 0.3 for an early metal's d and 0.7 for a metal's p."}, "notes": ["Our DFT code projects the states on free atoms' orbitals, made orthogonal by Löwdin's method, and our own script averages over energy, so counts and shares are approximate.", "A shell's centre is the mean energy of the middle 80% of its filled states, over all its element's atoms, and its marks are the means around their 10% and 90% points. Its count includes its share of the bonds, so a formally empty shell has one too.", "In our tests against measurement (in arXiv:1505.05245 and arXiv:2007.11150), r²SCAN put the d states of Zn and Cd 1.6 to 3.2 eV too high.", "Energies are from the Fermi level, and states are counted down to −12 eV, or −17 for Ba 5p and Zn 3d. A shell may have gaps between its marks, so its centre is a mean and needn't be a level. Weight in a distant band can pull a mark far out, and the centre too.", "Densities of states are of both spins, and are converged to about 5%, except beside narrow peaks and in dips. Those at the Fermi level are averaged over about 0.1 eV, so beside a steep edge they take in its tail.", "The rest of the states lies in shells that aren't named, such as most elements' outer s, or in no orbital, as between the atoms. Most metals' empty p shells aren't projected on, so their neighbours' counts and shares take in part of that weight.", "The empty d shell of Ba is projected on for the shares, and not for the counts.", "The d shell of Ba is wide enough to take in part of the neighbours' states, so its weight at the Fermi level can be too high.", "These states are calculated without spin–orbit coupling, which would split Ba 5p."], "structure": {"cell": {"a": 9.607}, "sites": [["Ba", "8c", 0.25, 0.25, 0.25], ["Ni", "4a", 0, 0, 0], ["Pd", "4b", 0.5, 0.5, 0.5], ["Zn", "24e", 0.242, 0, 0]], "relaxed_in": "r²SCAN", "starting_structure": "a calculated one from the Alexandria database"}, "values": {"filled_shells": {"Ba 5p": {"electrons_per_atom": 6.0, "centre_eV": -14.17, "lower_mark_eV": -14.3, "upper_mark_eV": -14.1}, "Ni 3d": {"electrons_per_atom": 9.1, "centre_eV": -2.16, "lower_mark_eV": -3.0, "upper_mark_eV": -1.5}, "Pd 4d": {"electrons_per_atom": 9.6, "centre_eV": -3.5, "lower_mark_eV": -4.9, "upper_mark_eV": -2.7}, "Zn 3d": {"electrons_per_atom": 10.0, "centre_eV": -7.31, "lower_mark_eV": -7.5, "upper_mark_eV": -7.1}}, "states_at_the_fermi_level_per_eV_per_atom": 0.33, "mean_states_per_eV_per_atom_in_ranges_from_the_fermi_level": {"−1.5 to 0 eV": 0.36, "−0.3 to 0 eV": 0.31, "0 to 0.3 eV": 0.58, "0 to 1.5 eV": 0.49}, "shares_at_the_fermi_level_percent": {"Ba 5d": 53, "Ni 3d": 9, "Pd 4d": 4, "Zn 3d": 1, "the rest": 33}, "states_at_the_fermi_level_per_eV_per_atom_of_its_element": {"Ba 5d": 0.86, "Ni 3d": 0.3, "Pd 4d": 0.12, "Zn 3d": 0.004}}, "ground_state": {"method": "r²SCAN", "program": "our DFT code", "energy_above_hull_meV_per_atom": 57, "magnetic_order": "none"}, "notes_on_the_results": {"notes": ["Within 1.5 eV of the Fermi level the density of states, per eV and atom and averaged over about 0.1 eV, is highest (0.76) at +0.30 eV. It stays above half of that from +0.03 to +0.58 eV. Within 1.5 eV of the Fermi level it is lowest (0.23) at +0.75 eV."]}, "run_times": {"this_property": ["Our DFT code, r²SCAN single point with density of states, 2 runs (10 atoms, 7×7×7 k-mesh, 12×12×12 k-mesh for the density of states): 37 to 38 s each on 4 vCPUs (AMD EPYC).", "Of these, the runs added for the analysis of the shells (methods run: r²SCAN) used 2.5 vCPU-minutes.", "Of these, the runs added for the analysis of the Fermi level (methods run: r²SCAN) used 2.5 vCPU-minutes.", "A calculation may also rest on runs that weren't added for it."]}}